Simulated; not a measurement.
{"formula": "Mg2SiS4", "space_group": "Pnma", "property": "point defect", "of": {"defect": "interstitial Si"}, "method": {"name": "HSE06 supercell at one k-point, with the atoms held where r²SCAN left them after a search in PBEsol, and corrected for its size", "program": "VASP 6.6.1, with our DFT code for the band gap and the permittivities, and pydefect 0.10.1 for the correction", "known_error": "This sort of defect wasn't checked systematically, but donors' levels deeper than 0.1 eV were 0.3 eV from measured ones on average, and anion vacancies' 0.5 eV."}, "notes": ["Charges from +4 to −4 were calculated, in a supercell of 56 atoms whose images lie 9.5 Å apart. There, at one mean-value k-point, away from Γ, VASP relaxed 30 defect structures with PBEsol, and then, with r²SCAN, the best at each charge that the defect held. A relaxation stops, often at its first step in the second functional, once it is predicted to gain under 4 meV more in the first or 8 meV in the second, and that gain is counted. One that runs out of steps may have up to 50 meV left. The size correction (after Kumagai and Oba) uses a static permittivity of 8.5 to 9.5 by axis.", "Each charge's spin was chosen in PBEsol, at a k-point that splits degenerate levels, so a higher one may be the true one. Only its likeliest places were calculated, so a lower one may have been missed. Only the nearest neighbours are listed, so longer bonds may be left out.", "The remaining notes are on the crystal's structure and ground state.", "The gap in r²SCAN is typically 20 to 30% too narrow, by our tests."], "caution": "Some of these results are doubtful; see the notes after them.", "structure": {"cell": {"a": 12.722, "b": 7.434, "c": 5.926}, "sites": [["Mg", "4a", 0, 0, 0], ["Mg", "4c", 0.2312, 0.25, 0.4927], ["Si", "4c", 0.4105, 0.25, 0.9059], ["S", "4c", 0.065, 0.25, 0.739], ["S", "4c", 0.4078, 0.25, 0.2611], ["S", "8d", 0.1661, 0.5242, 0.2533]], "relaxed_in": "r²SCAN", "starting_structure": "a calculated one from the Materials Project"}, "values": {"host_band_gap_eV": 4.03, "stable_charges": [4, 2, 0, -1, -2], "transition_levels": [{"charges": "+4/+2", "above_valence_band_eV": 1.17, "below_conduction_band_eV": 2.85}, {"charges": "+2/0", "above_valence_band_eV": 2.03, "below_conduction_band_eV": 2.0}, {"charges": "0/-1", "above_valence_band_eV": 2.95, "below_conduction_band_eV": 1.08}, {"charges": "-1/-2", "above_valence_band_eV": 3.37, "below_conduction_band_eV": 0.65}]}, "ground_state": {"method": "r²SCAN", "program": "our DFT code", "energy_above_hull_meV_per_atom": 0, "magnetic_order": "none"}, "notes_on_the_results": {"notes": ["VASP then ran HSE06 on seven of the defect's structures and on the perfect cell, with the atoms held. Those are the states that were stable in r²SCAN or might become so, and the hybrid hasn't tested any other charge. The valence-band top is the perfect cell's highest level, moved by r²SCAN's step from its k-point to the true top, and the gap of 4.0 eV is HSE06's by our DFT code.", "As the Fermi level rises through the gap, the defect's charge goes from +4 to +2, then 0, then −1, then −2. (+4/+2) lies 1.17 eV above the valence-band top and 2.85 eV below the conduction-band bottom. It takes more than one electron at once (negative U), and there the charge +3 lies 0.36 eV higher. (+2/0) lies 2.03 eV above the valence-band top and 2.00 eV below the conduction-band bottom. It takes more than one electron at once (negative U), and there the charge +1 lies 0.29 eV higher. (0/−1) lies 2.95 eV above the valence-band top and 1.08 eV below the conduction-band bottom. (−1/−2) lies 3.37 eV above the valence-band top and 0.65 eV below the conduction-band bottom.", "Counting from the valence-band top, the study from r²SCAN's energies, in the same gap, has (+4/+2) at 1.20 eV; (+2/0) at 2.03 eV; (0/−1) at 2.95 eV; (−1/−2) at 3.46 eV.", "At a charge of +2, it has 5 S at 2.36 to 2.73 Å and 1 Si at 2.73 Å. At a charge of 0, it has 1 S at 2.15 Å and 1 Si at 2.22 Å, and one S atom has moved 0.7 Å away from it. At a charge of +4, it has 4 S at 2.12 to 2.17 Å, and one Mg atom has moved 1.9 Å away from it. At a charge of −1, with one unpaired electron and 46% of the atoms' spin on one Si, it has 1 S at 2.11 Å, 1 Si at 2.25 Å and 1 Mg at 2.54 Å, and one S atom has moved 1.3 Å away from it. At a charge of −2, it has 1 S at 2.14 Å, 2 Si at 2.25 to 2.49 Å and 1 Mg at 2.48 Å, and one S atom has moved 1.4 Å away from it.", "HSE06 often makes so wide a gap too narrow, by a few tenths of an eV or, in the widest, by over 2 eV, so levels may lie further from one edge or both than is given, and one just inside the true gap may be missed."]}, "run_times": {"this_property": ["Our DFT code, r²SCAN single point (28 atoms, 16 k-points): 14 s on 4 vCPUs (AMD EPYC).", "Our DFT code, HSE06 single point (28 atoms, 18 k-points): 57 s on 32 vCPUs (AMD EPYC).", "Our DFT code, r²SCAN single point with band energies (28 atoms, 40 k-points, bands at 4 k-points): 11 s on 16 vCPUs (AMD EPYC).", "Our DFT code, r²SCAN DFPT Γ-point phonons, permittivity and Born charges with their ground state (28 atoms, 16 k-points, further k-points of its own for the field's response): 87 s on 16 vCPUs (AMD EPYC).", "pydefect, finite-size charge corrections, 39 runs: 2 to 3 s each on 4 vCPUs, summing to 81 s.", "Its runs, timed or not, include those on the perfect crystal, and the semilocal search for the defect's structures."]}}